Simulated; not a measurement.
{"formula": "Ga2SiS", "space_group": "I-42d", "property": "point defect", "of": {"defect": "S vacancy"}, "method": {"name": "DD-RSH-CAM supercell at one k-point, with the atoms held where r²SCAN left them after a search in PBEsol, and corrected for its size", "program": "VASP 6.6.1, with our DFT code for the band gap and the permittivities, and pydefect 0.10.1 for the correction", "known_error": "Seven anion vacancies' levels were 0.2 eV from measured ones on average."}, "notes": ["Charges from +2 to −2 were calculated, in a supercell of 48 atoms whose images lie 10.4 Å apart. There, at one mean-value k-point, away from Γ, VASP relaxed 13 defect structures with PBEsol, and then, with r²SCAN, the best at each charge that the defect held. A relaxation stops, often at its first step in the second functional, once it is predicted to gain under 4 meV more in the first or 8 meV in the second, and that gain is counted. One that runs out of steps may have up to 50 meV left. The size correction (after Kumagai and Oba) uses a static permittivity of 13.5 to 14.8 by axis.", "The remaining notes are on the crystal's structure and ground state.", "The gap in r²SCAN is typically 20 to 30% too narrow, by our tests."], "caution": "Some of these results are doubtful; see the notes after them.", "values": {"host_band_gap_eV": 2.12, "stable_charges": [2, 0, -2], "further_charges_may_be_stable": true, "transition_levels": [{"charges": "+2/0", "above_valence_band_eV": 0.57, "below_conduction_band_eV": 1.55}, {"charges": "0/-2", "above_valence_band_eV": 1.27, "below_conduction_band_eV": 0.86}]}, "structure": {"cell": {"a": 5.536, "c": 11.236}, "sites": [["Ga", "8d", 0.2392, 0.25, 0.125], ["Si", "4a", 0, 0, 0], ["S", "4b", 0, 0, 0.5]], "relaxed_in": "r²SCAN", "starting_structure": "a calculated one from the Alexandria database"}, "ground_state": {"method": "r²SCAN", "program": "our DFT code", "energy_above_hull_meV_per_atom": 51, "magnetic_order": "none"}, "notes_on_the_results": {"notes": ["VASP then ran DD-RSH-CAM on five of the defect's structures and on the perfect cell, with the atoms held. Those are the states that were stable in r²SCAN or might become so, and the hybrid hasn't tested any other charge. The valence-band top is the perfect cell's highest level, moved by r²SCAN's step from its k-point to the true top, and the gap of 2.1 eV is DD-RSH-CAM's by our DFT code. DD-RSH-CAM's share of exact exchange falls from 100% at short range to 10% at long range, which is the inverse of the crystal's electronic permittivity, and is half way between at 0.4 Å.", "As the Fermi level rises through the gap, the defect's charge goes from +2 to 0, then −2. (+2/0) lies 0.57 eV above the valence-band top and 1.55 eV below the conduction-band bottom. It takes more than one electron at once (negative U), and there the charge +1 lies 0.22 eV higher. (0/−2) lies 1.27 eV above the valence-band top and 0.86 eV below the conduction-band bottom. It takes more than one electron at once (negative U), and there the charge −1 lies 0.12 eV higher.", "Counting from the valence-band top, the study from r²SCAN's energies, in HSE06's gap of 2.1 eV, has (+2/0) at 0.58 eV; (0/−2) at 1.27 eV. That puts (+2/0) 1.54 eV and (0/−2) 0.85 eV below HSE06's conduction-band bottom.", "At a charge of +2, its 4 nearest Ga (at first 2.44 Å away) move about 0.4 Å outwards. At a charge of 0, its 4 nearest Ga (at first 2.44 Å away) move by up to 0.3 Å outwards and 0.6 Å inwards. At a charge of −2, its 4 nearest Ga (at first 2.44 Å away) move about 0.45 Å inwards.", "The study in r²SCAN has these doubts, which the hybrid hasn't tested. With the Fermi level at the conduction-band bottom, Si on S's site and a distant vacancy of Si together cost 1.7 eV less, so there this vacancy may turn into such a pair."]}, "run_times": {"this_property": ["Our DFT code, r²SCAN DFPT permittivity and Born charges with their ground state (8 atoms, 5×5×5 k-mesh, 9×9×9 k-mesh for the density and further k-points of its own for the field's response): 36 s on 16 vCPUs (AMD EPYC).", "Our DFT code, RPA@r²SCAN dielectric matrix at one q-point with its ground state (8 atoms, 4 k-points, 718 empty bands, 150 eV screening cutoff): 14 s on 16 vCPUs (AMD EPYC).", "Our DFT code, DD-RSH-CAM single point (8 atoms, 75 k-points): 25 s on 16 vCPUs (AMD EPYC).", "Our DFT code, DD-RSH-CAM's screened stand-in single point with band energies (8 atoms, 75 k-points, bands at 2 k-points): 42 s on 16 vCPUs (AMD EPYC).", "Our DFT code, r²SCAN single point (8 atoms, 75 k-points): 6 s on 4 vCPUs (AMD EPYC).", "Our DFT code, HSE06 single point with band energies (8 atoms, 75 k-points, bands at 2 k-points): 42 s on 16 vCPUs (AMD EPYC).", "Our DFT code, r²SCAN single point with band energies (8 atoms, 147 k-points, bands at 4 k-points): 6 s on 4 vCPUs (Intel Xeon 6975P-C).", "Our DFT code, r²SCAN DFPT Γ-point phonons, permittivity and Born charges with their ground state (8 atoms, 5×5×5 k-mesh, 9×9×9 k-mesh for the density and further k-points of its own for the field's response): 46 s on 16 vCPUs (AMD EPYC).", "pydefect, finite-size charge corrections, 18 runs: 2 s each on 4 vCPUs, summing to 36 s.", "Its runs, timed or not, include those on the perfect crystal, and the semilocal search for the defect's structures."]}}